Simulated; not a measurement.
{"formula": "Ti17O24N6", "space_group": "C2", "property": "Bader charges", "method": {"name": "r²SCAN+U (U = 1.4 eV on Ti), with Bader's analysis of the density", "program": "our DFT code", "known_error": "In our tests on over 100 crystals, our DFT code's and VASP's mean charges of an element differed by 0.01 e in the median, and by about 0.3 e at most, in perchlorates, where our DFT code's match a calculation with all the electrons."}, "notes": ["Sites are numbered by element in the order of the structure's list, and are given only where an element's atoms differ by 0.05 e or more.", "A Bader charge is not an oxidation state: in a salt it's usually smaller, and in an alloy it also counts how the atoms share the space.", "Our own script averages the atoms' charges, and gives any maximum of the density on a bond between two like atoms of a non-metal or metalloid to those atoms.", "The remaining notes are on the crystal's structure and ground state.", "r²SCAN+U can choose the wrong magnetic order, or give one to a crystal that really has none.", "A U can give moments to a compound with one d electron that really has none, as it does the metal SrVO₃, and VO₂, whose ions really pair."], "structure": {"cell": {"a": 11.384, "b": 9.628, "c": 10.673, "beta": 110.83}, "sites": [["Ti", "2a", 0, 0, 0], ["Ti", "4c", 0.0588, 0.3331, 0.1768], ["Ti", "4c", 0.061, 0.5606, 0.6829], ["Ti", "4c", 0.1023, 0.8312, 0.8084], ["Ti", "4c", 0.1055, 0.0512, 0.3275], ["Ti", "4c", 0.1635, 0.3877, 0.4999], ["Ti", "4c", 0.1694, 0.4958, 0.0019], ["Ti", "4c", 0.2201, 0.052, 0.6736], ["Ti", "4c", 0.2251, 0.8314, 0.1761], ["O", "4c", 0.0511, 0.1448, 0.1317], ["O", "4c", 0.0434, 0.7372, 0.6406], ["O", "4c", 0.0634, 0.8836, 0.1901], ["O", "4c", 0.0666, 0.0167, 0.6994], ["O", "4c", 0.1013, 0.5003, 0.3104], ["O", "4c", 0.1077, 0.3745, 0.8194], ["O", "4c", 0.12, 0.2407, 0.3678], ["O", "4c", 0.1249, 0.6449, 0.8698], ["O", "4c", 0.2044, 0.6454, 0.134], ["O", "4c", 0.2098, 0.2411, 0.6315], ["O", "4c", 0.2269, 0.5018, 0.6877], ["O", "4c", 0.2311, 0.3799, 0.1895], ["N", "2a", 0, 0.4168, 0], ["N", "2b", 0, 0.4633, 0.5], ["N", "4c", 0.1601, 0.9207, 0.9992], ["N", "4c", 0.1834, 0.9732, 0.5005]], "relaxed_in": "r²SCAN+U (U = 1.4 eV on Ti)", "starting_structure": "a calculated one from the Materials Project"}, "values": {"mean_charges_e": {"Ti": 2.29, "O": -1.24, "N": -1.54}, "charges_of_unlike_sites_e": {"Ti1": 2.26, "Ti2": 2.31, "Ti3": 2.3, "Ti4": 2.34, "Ti5": 2.33, "Ti6": 2.26, "Ti7": 2.11, "Ti8": 2.33, "Ti9": 2.31, "O1": -1.22, "O2": -1.04, "O3": -1.28, "O4": -1.21, "O5": -1.29, "O6": -1.3, "O7": -1.22, "O8": -1.23, "O9": -1.22, "O10": -1.22, "O11": -1.29, "O12": -1.3, "N1": -1.6, "N2": -1.61, "N3": -1.6, "N4": -1.4}, "mean_basin_volumes_Å3": {"Ti": 7.3, "O": 13.7, "N": 15.4}}, "ground_state": {"method": "r²SCAN+U", "program": "our DFT code", "energy_above_hull_meV_per_atom": 29, "magnetic_order": "antiferromagnetic"}, "run_times": {"this_property": ["Our DFT code, r²SCAN+U single point with Bader charges (94 atoms, 36 k-points, spin-polarised): 9.8 min on 16 vCPUs (AMD EPYC)."]}}